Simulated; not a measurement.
{"series": "Ions by the loss of NtBu from Mo(NtBu)Clₙ, in the gas", "what_changes": "the number of Cl ligands, n", "about": "These values are gathered from the members' own records, and the series may have further members that aren't given here. A pair of members is compared in the methods that have both. The methods disagree on it if two put it in opposite orders, each by more than any stated margin, and it's otherwise too close to tell if one is within that margin. Signs are counted likewise. A percentage is null where the mean size is within the margin. Agreement between methods doesn't show that they're right.", "quantities": [{"quantity": "the threshold at 0 K of dissociative attachment, with the electron on what is lost, in eV", "methods_and_checks": ["A threshold is the least energy that an electron has to bring for the parts at rest, with no barrier or resonance calculated, and a negative one means that the step gives out energy. Single points in PySCF, in a triple-zeta basis with diffuse functions (quadruple zeta for CCSD(T)), on ωB97X-D3(BJ) structures, with a shared spin–orbit shift and, unless the value is vertical, zero-point energy. A member may never have been made. Each ion has the lowest form that any start reached. Other isomers weren't searched for, and may lie lower. Thresholds of attachment aren't checked against measurements."], "members": [{"member": "e⁻ + Mo(NtBu) → Mo + NtBu⁻", "note": "The methods disagree on the spin of Mo(NtBu): the quintet is lower in PBE0-D3(BJ) and r²SCAN-D4, by up to 0.35 eV. The relaxed Mo(NtBu) is taken as the triplet in every method. ωB97M-V is 0.37 eV from CCSD(T) for this value, so the main value is unsure. Its own record has more doubts.", "ωB97M-V": 3.05, "PBE0-D3(BJ)": 2.77, "r²SCAN-D4": 2.58, "B2GP-PLYP-D3(BJ)": 3.49, "CCSD(T)": 3.43}, {"member": "e⁻ + Mo(NtBu)Cl → MoCl + NtBu⁻", "note": "ωB97M-V is 0.45 eV from CCSD(T) for this value, so the main value is unsure.", "ωB97M-V": 4.21, "PBE0-D3(BJ)": 4.28, "r²SCAN-D4": 4.27, "B2GP-PLYP-D3(BJ)": 4.7, "CCSD(T)": 4.66}, {"member": "e⁻ + Mo(NtBu)Cl2 → MoCl2 + NtBu⁻", "ωB97M-V": 4.51, "PBE0-D3(BJ)": 4.58, "r²SCAN-D4": 4.57, "B2GP-PLYP-D3(BJ)": 5.05}], "agreement": {"margin": 0.05, "all methods": {"on_each_member's_sign": {"agree": 3, "disagree": 0}, "on_each_pair's_order": {"agree": 3, "disagree": 0}}, "PBE0-D3(BJ) against ωB97M-V": {"on_each_member's_sign": {"agree": 3, "disagree": 0}, "on_each_pair's_order": {"agree": 3, "disagree": 0}, "mean_difference": -0.0467, "mean_absolute_difference_as_percent_of_the_mean_size": 3.6, "mean_absolute_difference_in_changes_between_members_as_percent_of_their_mean_size": 24.0}, "r²SCAN-D4 against ωB97M-V": {"on_each_member's_sign": {"agree": 3, "disagree": 0}, "on_each_pair's_order": {"agree": 3, "disagree": 0}, "mean_difference": -0.117, "mean_absolute_difference_as_percent_of_the_mean_size": 5.0, "mean_absolute_difference_in_changes_between_members_as_percent_of_their_mean_size": 36.3}, "B2GP-PLYP-D3(BJ) against ωB97M-V": {"on_each_member's_sign": {"agree": 3, "disagree": 0}, "on_each_pair's_order": {"agree": 3, "disagree": 0}, "mean_difference": 0.49, "mean_absolute_difference_as_percent_of_the_mean_size": 12.5, "mean_absolute_difference_in_changes_between_members_as_percent_of_their_mean_size": 6.8}, "CCSD(T) against ωB97M-V": {"on_each_member's_sign": {"agree": 2, "disagree": 0}, "on_each_pair's_order": {"agree": 1, "disagree": 0}, "mean_difference": 0.415, "mean_absolute_difference_as_percent_of_the_mean_size": 11.4, "mean_absolute_difference_in_changes_between_members_as_percent_of_their_mean_size": 6.0}}}, {"quantity": "the threshold at 0 K of dissociative ionisation, in eV", "methods_and_checks": ["A threshold is the least energy that an electron has to bring for the parts at rest, with no barrier or resonance calculated, and a negative one means that the step gives out energy. Single points in PySCF, in a triple-zeta basis with diffuse functions (quadruple zeta for CCSD(T)), on ωB97X-D3(BJ) structures, with a shared spin–orbit shift and, unless the value is vertical, zero-point energy. A member may never have been made. Each ion has the lowest form that any start reached. Other isomers weren't searched for, and may lie lower. The check that follows covers only the members that are marked as within it. On 16 measured thresholds of dissociative ionisation (of halomethanes, three hydrides and three carbonyls), ωB97M-V is off by a mean of 0.25 eV (2.1%), which passes the limit of 3% that was set beforehand, as do its trends."], "members": [{"member": "e⁻ + Mo(NtBu) → Mo⁺ + NtBu + 2 e⁻", "note": "The methods disagree on the spin of Mo(NtBu): the quintet is lower in PBE0-D3(BJ) and r²SCAN-D4, by up to 0.35 eV. The relaxed Mo(NtBu) is taken as the triplet in every method. ωB97M-V is 0.59 eV from CCSD(T) for this value, so the main value is unsure. Its own record has more doubts.", "ωB97M-V": 10.25, "PBE0-D3(BJ)": 10.16, "r²SCAN-D4": 10.34, "B2GP-PLYP-D3(BJ)": 10.7, "CCSD(T)": 10.84}, {"member": "e⁻ + Mo(NtBu)Cl → MoCl⁺ + NtBu + 2 e⁻", "note": "ωB97M-V is 0.64 eV from CCSD(T) for this value, so the main value is unsure. CCSD(T) is unsure, since its triples move it by 0.66 eV for this value.", "ωB97M-V": 12.48, "PBE0-D3(BJ)": 12.62, "r²SCAN-D4": 12.87, "B2GP-PLYP-D3(BJ)": 12.98, "CCSD(T)": 13.13}, {"member": "e⁻ + Mo(NtBu)Cl2 → MoCl2⁺ + NtBu + 2 e⁻", "ωB97M-V": 13.48, "PBE0-D3(BJ)": 13.42, "r²SCAN-D4": 13.38, "B2GP-PLYP-D3(BJ)": 13.85}], "agreement": {"margin": 0.05, "all methods": {"on_each_member's_sign": {"agree": 3, "disagree": 0}, "on_each_pair's_order": {"agree": 3, "disagree": 0}}, "PBE0-D3(BJ) against ωB97M-V": {"on_each_member's_sign": {"agree": 3, "disagree": 0}, "on_each_pair's_order": {"agree": 3, "disagree": 0}, "mean_difference": -0.00333, "mean_absolute_difference_as_percent_of_the_mean_size": 0.8, "mean_absolute_difference_in_changes_between_members_as_percent_of_their_mean_size": 7.1}, "r²SCAN-D4 against ωB97M-V": {"on_each_member's_sign": {"agree": 3, "disagree": 0}, "on_each_pair's_order": {"agree": 3, "disagree": 0}, "mean_difference": 0.127, "mean_absolute_difference_as_percent_of_the_mean_size": 1.6, "mean_absolute_difference_in_changes_between_members_as_percent_of_their_mean_size": 15.2}, "B2GP-PLYP-D3(BJ) against ωB97M-V": {"on_each_member's_sign": {"agree": 3, "disagree": 0}, "on_each_pair's_order": {"agree": 3, "disagree": 0}, "mean_difference": 0.44, "mean_absolute_difference_as_percent_of_the_mean_size": 3.6, "mean_absolute_difference_in_changes_between_members_as_percent_of_their_mean_size": 4.0}, "CCSD(T) against ωB97M-V": {"on_each_member's_sign": {"agree": 2, "disagree": 0}, "on_each_pair's_order": {"agree": 1, "disagree": 0}, "mean_difference": 0.62, "mean_absolute_difference_as_percent_of_the_mean_size": 5.5, "mean_absolute_difference_in_changes_between_members_as_percent_of_their_mean_size": 2.7}}}, {"quantity": "the threshold at 0 K of dissociative attachment, with the electron on what remains, in eV", "methods_and_checks": ["A threshold is the least energy that an electron has to bring for the parts at rest, with no barrier or resonance calculated, and a negative one means that the step gives out energy. Single points in PySCF, in a triple-zeta basis with diffuse functions (quadruple zeta for CCSD(T)), on ωB97X-D3(BJ) structures, with a shared spin–orbit shift and, unless the value is vertical, zero-point energy. A member may never have been made. Each ion has the lowest form that any start reached. Other isomers weren't searched for, and may lie lower. Thresholds of attachment aren't checked against measurements."], "members": [{"member": "e⁻ + Mo(NtBu) → Mo⁻ + NtBu", "note": "The methods disagree on the spin of Mo(NtBu): the quintet is lower in PBE0-D3(BJ) and r²SCAN-D4, by up to 0.35 eV. The relaxed Mo(NtBu) is taken as the triplet in every method. CCSD(T) is unsure, since its triples move it by 0.70 eV for this value. Its own record has more doubts.", "ωB97M-V": 2.72, "PBE0-D3(BJ)": 2.62, "r²SCAN-D4": 2.54, "B2GP-PLYP-D3(BJ)": 3.16, "CCSD(T)": 3.05}, {"member": "e⁻ + Mo(NtBu)Cl → MoCl⁻ + NtBu", "note": "ωB97M-V is 0.39 eV from CCSD(T) for this value, so the main value is unsure. CCSD(T) is unsure, since its triples move it by 0.65 eV for this value. Its own record has more doubts.", "ωB97M-V": 3.37, "PBE0-D3(BJ)": 3.35, "r²SCAN-D4": 3.38, "B2GP-PLYP-D3(BJ)": 3.87, "CCSD(T)": 3.76}, {"member": "e⁻ + Mo(NtBu)Cl2 → MoCl2⁻ + NtBu", "ωB97M-V": 2.43, "PBE0-D3(BJ)": 2.4, "r²SCAN-D4": 2.52, "B2GP-PLYP-D3(BJ)": 2.93}], "agreement": {"margin": 0.05, "all methods": {"on_each_member's_sign": {"agree": 3, "disagree": 0}, "on_each_pair's_order": {"agree": 2, "disagree": 0, "too_close_to_tell": 1}}, "PBE0-D3(BJ) against ωB97M-V": {"on_each_member's_sign": {"agree": 3, "disagree": 0}, "on_each_pair's_order": {"agree": 3, "disagree": 0}, "mean_difference": -0.05, "mean_absolute_difference_as_percent_of_the_mean_size": 1.8, "mean_absolute_difference_in_changes_between_members_as_percent_of_their_mean_size": 8.5}, "r²SCAN-D4 against ωB97M-V": {"on_each_member's_sign": {"agree": 3, "disagree": 0}, "on_each_pair's_order": {"agree": 2, "disagree": 0, "too_close_to_tell": 1}, "mean_difference": -0.0267, "mean_absolute_difference_as_percent_of_the_mean_size": 3.3, "mean_absolute_difference_in_changes_between_members_as_percent_of_their_mean_size": 28.7}, "B2GP-PLYP-D3(BJ) against ωB97M-V": {"on_each_member's_sign": {"agree": 3, "disagree": 0}, "on_each_pair's_order": {"agree": 3, "disagree": 0}, "mean_difference": 0.48, "mean_absolute_difference_as_percent_of_the_mean_size": 16.9, "mean_absolute_difference_in_changes_between_members_as_percent_of_their_mean_size": 6.4}, "CCSD(T) against ωB97M-V": {"on_each_member's_sign": {"agree": 2, "disagree": 0}, "on_each_pair's_order": {"agree": 1, "disagree": 0}, "mean_difference": 0.36, "mean_absolute_difference_as_percent_of_the_mean_size": 11.8, "mean_absolute_difference_in_changes_between_members_as_percent_of_their_mean_size": 9.2}}}]}